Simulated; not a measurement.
{"material": "amorphous C₅₇H₃₁Si₁₂ at 1.929 g/cm³", "family": "covalent amorphous films", "design": {"base": "C", "second": "H", "second_percent": 31, "third": "Si", "third_percent": 12, "fourth": null, "fourth_percent": 0, "packing": 76}, "nominal_atomic_percent": {"C": 57.0, "H": 31.0, "Si": 12.0}, "method": "One cell of this glass, which learned potentials quenched from the melt and DFT then relaxed. One cell's values scatter about the glass's. Springs hindered gas molecules from forming while it was hot, and where there is Si they also hinder any O from bonding to C or H. The density is an input. So fast a quench leaves far more dangling bonds than a real film has, and the composition may really crystallise or unmix. VASP then calculated the cells in r²SCAN+rVV10 at one k-point, without spin. A cell counts as relaxed if no force is over 0.15 eV/Å. A learned potential proposes how the ions follow a strain or a field, and directions in which it slides are pinned. That can leave one cell's modulus a fifth too high. The moduli are Voigt's averages, an upper bound. Neighbours are counted within 0.4 Å of the sum of their covalent radii but not across four-membered rings, and their means are over the atoms other than hydrogen. The mean bond length averages each kind of bond's median, and leaves out bonds to hydrogen. The formation energy is from the elements' crystals and molecules, whose runs had their own cutoff and k-meshes, with no correction. The electrons' responses are plain r²SCAN's. The spectrum is of independent electrons on a finer mesh, with the empty bands raised by HSE06's shift. The index is at 633 nm, from ε∞ in a finite field, with that spectrum's dispersion. A defect's absorption can pull a cell's index below √ε∞.", "check_against_measurements": {"summary": "Against measurements on deposited films, at their measured densities, this method's mean error, and its root-mean-square error in a change, were: Young's modulus 15% high and 31% (9 cases, and 4 with no value); index 31% high and 76% (10 cases, and 7 with no value); dielectric constant κ 4% low and 23% (13 cases, and 1 with no value). Over amorphous materials of all sorts, they were 1% high and 2% for 50 bond lengths, and 1% high and 13% for 53 coordination numbers. The index did no better than predicting no change. No formation energy or thermal conductivity was compared.", "properties": {"Young's modulus": {"bar": "missed, with an error in a change of 31%, against a bar of 22% and 143% for predicting no change", "least_change_taken_as_resolved": "37%"}, "dielectric constant κ": {"bar": "missed, with an error in a change of 23%, against a bar of 15% and 40% for predicting no change", "least_change_taken_as_resolved": "27%"}, "mean bond length": {"bar": "missed, with an error in a change of 2.7% among films, against a bar of 2% and 22% for predicting no change", "least_change_taken_as_resolved": "4%"}, "mean coordination number": {"bar": "missed, with an error in a change of 13% (15% among films), against a bar of 10% and 69% for predicting no change", "least_change_taken_as_resolved": "17%"}}, "failed": {"refractive index": "an error in a change of 76%, against a bar of 3.5% and 18% for predicting no change"}}, "atoms_in_the_cell": {"C": 73, "H": 40, "Si": 15}, "density_g_per_cm3": 1.929, "youngs_modulus_gpa": 87.675, "mean_coordination": 3.364, "mean_bond_length_angstrom": 1.608, "formation_energy_ev_per_atom": 0.233, "pressure_gpa": 3.677, "bulk_modulus_gpa": 68.733, "shear_modulus_gpa": 34.051, "hse06_gap_between_levels_at_gamma_ev": 0.631, "failures": ["It gave no response to a field. Its ε∞ was very uneven or far too large, as a level in the gap can make it, and is left out."], "structure_from_the_learned_potential": {"cubic_cell_side_angstrom": 10.483, "positions_angstrom": {"C": [[8.564, 7.927, 7.494], [2.686, 7.845, 0.967], [8.596, 4.657, 3.796], [4.713, 9.932, 0.251], [0.224, 0.598, 2.055], [4.88, 7.235, 6.894], [6.074, 9.678, 6.655], [5.789, 4.456, 2.334], [6.718, 1.343, 5.7], [0.827, 9.837, 5.724], [0.859, 1.695, 8.531], [7.185, 4.219, 9.773], [4.685, 5.058, 5.834], [4.044, 6.784, 7.921], [1.726, 2.633, 7.98], [2.798, 0.544, 9.521], [7.608, 1.577, 6.769], [7.97, 0.444, 7.529], [10.339, 2.777, 3.795], [1.483, 5.104, 5.266], [3.551, 8.098, 2.134], [2.434, 8.87, 0.009], [3.961, 3.184, 7.183], [10.045, 6.247, 5.491], [9.947, 1.735, 8.236], [7.954, 5.642, 4.559], [1.825, 6.499, 5.648], [8.658, 6.32, 5.591], [0.482, 7.208, 5.787], [3.636, 1.508, 8.932], [2.724, 5.207, 9.167], [7.194, 7.002, 0.164], [2.318, 6.529, 0.713], [5.154, 5.362, 3.436], [1.43, 0.533, 9.105], [4.025, 4.519, 7.032], [0.761, 9.783, 8.956], [4.954, 8.696, 6.639], [0.18, 8.548, 6.255], [8.319, 2.605, 1.677], [7.108, 2.85, 9.975], [1.348, 7.288, 9.103], [3.589, 9.364, 6.878], [0.153, 4.999, 5.033], [9.865, 4.28, 8.122], [2.53, 5.535, 1.808], [5.267, 6.361, 5.869], [0.774, 1.744, 4.504], [8.238, 2.813, 6.968], [2.038, 6.261, 9.816], [6.762, 2.152, 4.505], [9.337, 2.933, 7.777], [7.146, 9.782, 7.561], [5.008, 1.659, 9.123], [6.103, 2.139, 9.296], [10.432, 0.46, 5.013], [3.541, 5.482, 8.034], [3.909, 3.305, 4.037], [7.787, 2.091, 0.45], [6.057, 1.534, 3.316], [7.542, 8.584, 8.384], [8.055, 6.959, 6.659], [5.853, 7.006, 0.324], [2.688, 7.174, 4.59], [1.421, 8.611, 9.499], [9.873, 4.053, 4.24], [10.029, 9.79, 8.233], [9.742, 8.675, 7.306], [5.974, 0.178, 5.655], [4.602, 4.518, 4.548], [3.089, 2.459, 8.062], [3.264, 9.981, 10.344], [9.28, 0.493, 8.113]], "H": [[2.931, 8.925, 7.616], [2.926, 3.592, 3.65], [2.431, 2.097, 2.264], [5.28, 9.912, 9.795], [6.828, 3.227, 4.627], [3.644, 10.441, 6.958], [2.219, 4.352, 5.085], [1.357, 3.407, 7.333], [1.573, 9.549, 4.988], [1.339, 2.17, 5.337], [6.668, 7.934, 8.42], [3.746, 2.526, 4.779], [9.67, 0.824, 5.698], [3.782, 7.489, 8.695], [10.393, 4.266, 9.071], [7.823, 3.699, 6.502], [9.039, 4.982, 8.178], [7.387, 9.719, 0.402], [4.645, 2.581, 6.595], [9.608, 8.89, 3.417], [2.856, 4.264, 9.68], [9.462, 8.54, 0.076], [0.064, 4.681, 7.378], [0.318, 0.039, 1.128], [0.422, 3.222, 1.023], [7.045, 6.657, 6.873], [1.374, 10.342, 6.521], [7.746, 1.018, 0.314], [9.594, 5.699, 10.475], [1.933, 7.675, 3.957], [0.825, 7.018, 8.199], [5.032, 0.381, 0.717], [3.006, 4.622, 1.443], [2.335, 6.544, 6.609], [4.313, 2.342, 1.323], [7.943, 8.514, 2.567], [1.557, 5.213, 2.206], [6.464, 4.622, 9.062], [5.521, 4.777, 1.331], [5.294, 6.072, 0.263]], "Si": [[7.724, 4.308, 2.209], [9.618, 10.363, 3.413], [10.148, 2.383, 1.988], [6.291, 6.523, 4.318], [8.041, 8.588, 10.207], [3.384, 9.749, 3.14], [5.163, 8.436, 1.274], [4.971, 2.78, 2.565], [1.779, 0.999, 3.0], [3.571, 6.453, 3.092], [5.451, 10.385, 3.898], [7.883, 1.439, 3.103], [8.155, 5.434, 0.234], [6.568, 8.506, 3.091], [3.63, 8.697, 5.176]]}}, "structure_relaxed_by_dft": {"cubic_cell_side_angstrom": 10.483, "positions_angstrom": {"C": [[8.549, 7.905, 7.517], [2.639, 7.801, 0.992], [8.633, 4.702, 3.731], [4.708, 9.903, 0.269], [0.232, 0.632, 2.024], [4.895, 7.238, 6.848], [6.058, 9.7, 6.634], [5.797, 4.456, 2.336], [6.727, 1.365, 5.668], [0.779, 9.884, 5.714], [0.861, 1.69, 8.534], [7.203, 4.225, 9.707], [4.75, 5.015, 5.866], [4.093, 6.773, 7.923], [1.745, 2.625, 7.983], [2.778, 0.519, 9.542], [7.617, 1.59, 6.737], [7.965, 0.462, 7.508], [10.381, 2.82, 3.768], [1.486, 5.135, 5.301], [3.543, 8.058, 2.148], [2.424, 8.836, 0.024], [4.007, 3.158, 7.232], [10.033, 6.26, 5.506], [9.958, 1.741, 8.211], [7.956, 5.633, 4.559], [1.807, 6.536, 5.688], [8.631, 6.298, 5.603], [0.453, 7.235, 5.797], [3.624, 1.482, 8.981], [2.807, 5.206, 9.226], [7.146, 7.003, 0.128], [2.261, 6.497, 0.751], [5.127, 5.34, 3.443], [1.408, 0.526, 9.135], [4.087, 4.499, 7.068], [0.729, 9.771, 8.986], [4.939, 8.713, 6.561], [0.135, 8.595, 6.252], [8.356, 2.636, 1.65], [7.142, 2.85, 9.926], [1.363, 7.268, 9.099], [3.562, 9.383, 6.883], [0.162, 5.011, 5.05], [9.888, 4.294, 8.124], [2.448, 5.493, 1.848], [5.3, 6.344, 5.875], [0.799, 1.765, 4.489], [8.266, 2.83, 6.929], [2.063, 6.224, 9.825], [6.815, 2.161, 4.443], [9.361, 2.948, 7.74], [7.127, 9.791, 7.543], [4.992, 1.636, 9.183], [6.091, 2.135, 9.323], [10.4, 0.518, 4.986], [3.606, 5.478, 8.048], [3.925, 3.275, 4.065], [7.815, 2.098, 0.416], [6.07, 1.504, 3.248], [7.513, 8.593, 8.381], [8.051, 6.896, 6.719], [5.799, 6.965, 0.291], [2.67, 7.179, 4.61], [1.399, 8.585, 9.506], [9.907, 4.085, 4.202], [10.0, 9.788, 8.268], [9.723, 8.675, 7.331], [5.976, 0.205, 5.626], [4.631, 4.479, 4.586], [3.102, 2.451, 8.095], [3.252, 9.938, 10.362], [9.269, 0.508, 8.107]], "H": [[2.961, 8.965, 7.684], [2.962, 3.583, 3.633], [2.457, 2.092, 2.253], [5.281, 9.87, 9.814], [6.789, 3.245, 4.544], [3.635, 10.465, 6.943], [2.254, 4.403, 5.133], [1.387, 3.39, 7.312], [1.524, 9.592, 4.978], [1.371, 2.176, 5.328], [6.633, 7.946, 8.411], [3.737, 2.472, 4.778], [9.642, 0.908, 5.664], [3.858, 7.481, 8.709], [10.38, 4.258, 9.096], [7.842, 3.716, 6.462], [9.062, 5.001, 8.169], [7.413, 9.77, 0.445], [4.691, 2.536, 6.657], [9.594, 8.94, 3.365], [3.031, 4.306, 9.797], [9.432, 8.494, 0.083], [0.125, 4.702, 7.417], [0.316, 0.064, 1.098], [0.522, 3.269, 1.04], [7.063, 6.556, 6.984], [1.325, 10.398, 6.511], [7.732, 1.02, 0.314], [9.576, 5.714, 10.442], [1.933, 7.667, 3.941], [0.824, 6.965, 8.212], [5.036, 0.344, 0.757], [2.916, 4.567, 1.488], [2.302, 6.597, 6.658], [4.259, 2.4, 1.328], [7.945, 8.507, 2.596], [1.47, 5.193, 2.252], [6.433, 4.617, 9.037], [5.505, 4.772, 1.331], [5.249, 6.026, 0.184]], "Si": [[7.722, 4.336, 2.178], [9.602, 10.417, 3.373], [10.176, 2.426, 1.943], [6.302, 6.495, 4.296], [7.999, 8.603, 10.227], [3.393, 9.742, 3.153], [5.143, 8.387, 1.267], [4.982, 2.779, 2.564], [1.791, 0.996, 2.981], [3.529, 6.411, 3.107], [5.48, 10.371, 3.86], [7.881, 1.477, 3.052], [8.134, 5.459, 0.181], [6.557, 8.477, 3.084], [3.571, 8.724, 5.185]]}}, "run_times": ["melt and quenches on learned NEPs in LAMMPS, and an anneal on PET-MAD-S 1.6, 6 runs (128 to 130 atoms): 4,321 to 5,590 s each on 4 vCPUs (Intel Xeon).", "r²SCAN+rVV10 relaxation in VASP, 5 runs (128 to 130 atoms): 338 to 735 s each on 16 vCPUs (AMD EPYC, Intel Xeon).", "r²SCAN response to a field in VASP, with no result, 2 runs: 60 to 104 s each on 16 vCPUs (AMD EPYC, Intel Xeon).", "r²SCAN+rVV10 elastic constants in VASP, 5 runs (128 to 130 atoms): 651 to 1,120 s each on 16 vCPUs (AMD EPYC, Intel Xeon).", "HSE06 levels in VASP, 3 runs (128 to 130 atoms): 78 to 114 s each on 16 vCPUs (AMD EPYC, Intel Xeon).", "r²SCAN optical spectrum in VASP, 3 runs (128 to 130 atoms): 369 to 629 s each on 16 vCPUs (AMD EPYC).", "r²SCAN response to a field in VASP (128 atoms): 2,878 s on 16 vCPUs (AMD EPYC).", "r²SCAN+rVV10 force constants in VASP (128 atoms): 2,181 s on 16 vCPUs (AMD EPYC)."]}